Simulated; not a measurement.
{"material": "amorphous Mg₀.₆La₀.₄O₁.₂ on GaN", "family": "amorphous insulators on GaN and silicon carbide", "design": {"channel": "GaN", "host": "Mg", "guest": "La", "share": 0.4, "nitrogen": 0}, "what": "one cell of amorphous Mg₀.₆La₀.₄O₁.₂", "formula": "La20Mg30O60", "method": "Quenched from the melt with the learned potential PET-MAD, which also gave the vibrations, and relaxed with its cell in r²SCAN (our DFT code). The gap with vibrations is from one snapshot, so its difference from the gap at rest is noisy. A gap is at Γ. It passes over one filled level for every 20 anions, and up to as many empty ones that are spread over fewer than ten atoms. The optical permittivity is from r²SCAN in VASP.", "check_against_measurements": {"summary": "Barriers for holes were compared with 18 photoemission values from three groups, mostly of simple oxides on GaN. A change of insulator within one group's values was 0.63 eV off, against 1.03 eV for predicting no change, but among the metal oxides alone it was hardly better than predicting no change. Barriers for electrons failed the same check (1.6 eV off, no better than no change), and oxynitrides, the interface's own dipole and the other properties are unchecked.", "properties": {"barrier for holes": {"bar": "missed, with an error in a change of 0.63 eV, where 0.5 was allowed and predicting no change gives 1.03", "least_change_taken_as_resolved": "0.65 eV"}}, "failed": {"barrier for electrons": "an error in a change of 1.63 eV, against a bar of 0.50 and 1.60 for predicting no change"}}, "known_limit": "Against 12 measured cases on GaN and SiC, ten of this method's conduction edges were within about 0.8 eV, as often high as low. MgO's was about 3 eV too low, and that of an oxide of Al and Ti 1.5 eV too high. So a change in the barrier for electrons between insulators was no better than predicting none.", "caveats": ["By our own rule, a cell is partly crystallised if its cations' strongest Bragg peak is over half a perfect crystal's. Glassy ones have 0.15 to 0.4 of it, and some lie between.", "The hybrid's gaps of these glasses can miss those of real films by about 2 eV either way. Silica's is 9.9 eV against a measured 8.9 (Afanas'ev and Stesmans, 2000), and MgO's barriers on GaN are 2.3 eV for holes and 0.1 for electrons, against a measured 1.2 and 2.8 (Supardan and colleagues, 2019)."], "quench_ps": 13.8, "partly_crystallised": false, "density_g_cm3": 4.67, "optical_permittivity_zz": 3.56, "gap_ev": {"r2scan": 3.607, "hse06": 4.55, "dielectric_dependent_pbe0": 5.551, "dielectric_dependent_pbe0_with_vibrations": 5.136}, "cations": {"La": {"anions_around": 6.45, "median_bond_angstrom": 2.453}, "Mg": {"anions_around": 4.567, "median_bond_angstrom": 2.023}}, "largest_force_left_ev_angstrom": 0.015, "structure_from_learned_potential": {"lattice_angstrom": [[11.661, 0.0, 0.0], [0.0, 11.661, 0.0], [0.0, 0.0, 11.661]], "sites_fractional": [["La", 0.5495, 0.644, 0.7757], ["O", 0.072, 0.6095, 0.4111], ["Mg", 0.1826, 0.3722, 0.471], ["La", 0.0527, 0.8172, 0.3772], ["O", 0.69, 0.217, 0.9866], ["O", 0.8884, 0.0932, 0.9011], ["O", 0.4793, 0.7121, 0.167], ["Mg", 0.9513, 0.5931, 0.1428], ["Mg", 0.8142, 0.8093, 0.6743], ["O", 0.7886, 0.1185, 0.179], ["Mg", 0.4095, 0.7271, 0.317], ["O", 0.009, 0.197, 0.1208], ["O", 0.0703, 0.8311, 0.913], ["O", 0.4231, 0.1932, 0.9154], ["Mg", 0.3172, 0.9554, 0.3811], ["La", 0.5746, 0.949, 0.6354], ["Mg", 0.1286, 0.8111, 0.07], ["O", 0.3096, 0.582, 0.29], ["La", 0.6922, 0.012, 0.9568], ["Mg", 0.7825, 0.8678, 0.4501], ["O", 0.7164, 0.2688, 0.431], ["La", 0.9894, 0.6089, 0.6169], ["La", 0.5338, 0.3506, 0.9764], ["O", 0.2128, 0.3115, 0.0306], ["Mg", 0.0057, 0.6801, 0.8822], ["O", 0.6509, 0.5074, 0.3108], ["O", 0.3845, 0.1056, 0.4359], ["O", 0.117, 0.6242, 0.126], ["O", 0.6781, 0.4529, 0.0797], ["Mg", 0.4063, 0.1241, 0.2666], ["Mg", 0.8746, 0.8393, 0.1915], ["O", 0.7569, 0.8364, 0.0765], ["O", 0.0338, 0.9008, 0.1793], ["O", 0.896, 0.7627, 0.5175], ["La", 0.1906, 0.9711, 0.628], ["La", 0.0558, 0.4196, 0.9736], ["O", 0.4093, 0.4146, 0.1417], ["Mg", 0.556, 0.1812, 0.4424], ["O", 0.7959, 0.9653, 0.5957], ["O", 0.5795, 0.0635, 0.7871], ["O", 0.3489, 0.0784, 0.6915], ["Mg", 0.1588, 0.1419, 0.379], ["La", 0.3839, 0.9968, 0.8918], ["O", 0.1256, 0.3233, 0.8183], ["O", 0.6538, 0.7675, 0.6287], ["La", 0.0343, 0.2525, 0.6731], ["La", 0.7062, 0.3703, 0.6084], ["Mg", 0.0427, 0.0029, 0.886], ["Mg", 0.1487, 0.5447, 0.2768], ["O", 0.6678, 0.7991, 0.3418], ["La", 0.2776, 0.6331, 0.5109], ["O", 0.2774, 0.7969, 0.3925], ["O", 0.1679, 0.7655, 0.6356], ["Mg", 0.2195, 0.45, 0.74], ["Mg", 0.4206, 0.8608, 0.1171], ["La", 0.7172, 0.3224, 0.2301], ["O", 0.6717, 0.6415, 0.9294], ["Mg", 0.2644, 0.2441, 0.878], ["O", 0.8284, 0.2105, 0.6823], ["O", 0.469, 0.6384, 0.4417], ["O", 0.3458, 0.3258, 0.7397], ["O", 0.1544, 0.984, 0.4344], ["O", 0.6424, 0.0338, 0.4375], ["O", 0.2922, 0.8085, 0.0251], ["O", 0.6719, 0.3956, 0.8175], ["O", 0.5751, 0.5137, 0.6173], ["O", 0.8803, 0.686, 0.2578], ["O", 0.0312, 0.0429, 0.7138], ["O", 0.4299, 0.8291, 0.7613], ["O", 0.9928, 0.1751, 0.355], ["O", 0.931, 0.4469, 0.2322], ["Mg", 0.1627, 0.1522, 0.0773], ["Mg", 0.4317, 0.4254, 0.6339], ["O", 0.5183, 0.9625, 0.0358], ["Mg", 0.8562, 0.0374, 0.7402], ["Mg", 0.0184, 0.3056, 0.2523], ["Mg", 0.2736, 0.3226, 0.1818], ["O", 0.1237, 0.568, 0.8376], ["O", 0.883, 0.3498, 0.9365], ["Mg", 0.77, 0.4917, 0.9367], ["Mg", 0.3428, 0.2099, 0.5666], ["O", 0.8865, 0.6892, 0.7673], ["O", 0.1742, 0.2128, 0.5325], ["O", 0.8679, 0.948, 0.3318], ["O", 0.2491, 0.1582, 0.2255], ["O", 0.1641, 0.377, 0.3014], ["O", 0.52, 0.2565, 0.5941], ["O", 0.4109, 0.584, 0.9101], ["La", 0.4584, 0.4487, 0.3362], ["La", 0.6688, 0.6479, 0.1454], ["O", 0.5322, 0.2349, 0.278], ["O", 0.1914, 0.0791, 0.9294], ["Mg", 0.9479, 0.0654, 0.2253], ["O", 0.4296, 0.952, 0.2573], ["La", 0.6405, 0.9707, 0.2475], ["O", 0.775, 0.8953, 0.8169], ["La", 0.6626, 0.6382, 0.4722], ["La", 0.8321, 0.1168, 0.4672], ["Mg", 0.9077, 0.5538, 0.3659], ["La", 0.266, 0.7187, 0.8151], ["O", 0.3432, 0.4016, 0.4927], ["O", 0.3369, 0.5697, 0.688], ["O", 0.8383, 0.5101, 0.5163], ["O", 0.1093, 0.4409, 0.605], ["La", 0.3306, 0.5964, 0.0821], ["Mg", 0.7744, 0.2607, 0.8439], ["O", 0.8984, 0.6047, 0.9892], ["Mg", 0.4708, 0.195, 0.7487], ["Mg", 0.7937, 0.754, 0.9157], ["Mg", 0.8663, 0.1967, 0.0331]]}, "structure_after_r2scan": {"lattice_angstrom": [[11.985, -0.153, 0.361], [-0.153, 11.362, 0.098], [0.361, 0.098, 11.679]], "sites_fractional": [["La", 0.5408, 0.6515, 0.7869], ["O", 0.049, 0.6263, 0.4027], ["Mg", 0.1951, 0.3658, 0.4604], ["La", 0.0068, 0.8284, 0.3849], ["O", 0.6977, 0.1929, 0.995], ["O", 0.8929, 0.0946, 0.8992], ["O", 0.4817, 0.7071, 0.1818], ["Mg", 0.9492, 0.595, 0.138], ["Mg", 0.8069, 0.8079, 0.6639], ["O", 0.806, 0.1432, 0.2027], ["Mg", 0.4865, 0.782, 0.3475], ["O", 0.0153, 0.1975, 0.1171], ["O", 0.0815, 0.8264, 0.9098], ["O", 0.4162, 0.2015, 0.9089], ["Mg", 0.3348, 0.9618, 0.3962], ["La", 0.5155, 0.9439, 0.6175], ["Mg", 0.1286, 0.8112, 0.0699], ["O", 0.288, 0.5869, 0.3052], ["La", 0.6765, 0.0021, 0.9296], ["Mg", 0.7482, 0.8799, 0.4553], ["O", 0.71, 0.2751, 0.4337], ["La", 0.9852, 0.5975, 0.609], ["La", 0.5466, 0.3197, 0.9977], ["O", 0.2138, 0.3169, 0.0298], ["Mg", 0.9988, 0.6819, 0.8708], ["O", 0.6605, 0.5183, 0.3152], ["O", 0.3987, 0.1169, 0.4299], ["O", 0.1145, 0.6195, 0.1202], ["O", 0.6724, 0.4548, 0.0855], ["Mg", 0.4155, 0.1235, 0.2587], ["Mg", 0.8705, 0.843, 0.1787], ["O", 0.7499, 0.855, 0.0773], ["O", 0.0267, 0.9062, 0.1722], ["O", 0.8569, 0.7442, 0.5018], ["La", 0.1919, 0.9598, 0.6211], ["La", 0.0576, 0.4131, 0.9765], ["O", 0.409, 0.4131, 0.145], ["Mg", 0.5614, 0.1825, 0.4386], ["O", 0.8446, 0.9647, 0.5793], ["O", 0.5573, 0.0503, 0.7805], ["O", 0.347, 0.066, 0.6837], ["Mg", 0.1617, 0.1265, 0.3712], ["La", 0.3749, 0.9912, 0.9008], ["O", 0.1201, 0.3158, 0.8178], ["O", 0.6456, 0.7883, 0.6193], ["La", 0.042, 0.2426, 0.6681], ["La", 0.6975, 0.3596, 0.624], ["Mg", 0.0466, 0.0047, 0.8888], ["Mg", 0.133, 0.5467, 0.2801], ["O", 0.6491, 0.8033, 0.3408], ["La", 0.2855, 0.6557, 0.5013], ["O", 0.38, 0.8422, 0.4955], ["O", 0.149, 0.7559, 0.627], ["Mg", 0.2094, 0.4451, 0.7257], ["Mg", 0.424, 0.8592, 0.1289], ["La", 0.7316, 0.338, 0.2373], ["O", 0.6646, 0.6474, 0.9281], ["Mg", 0.2615, 0.2478, 0.8739], ["O", 0.8387, 0.2097, 0.6834], ["O", 0.4757, 0.6326, 0.4375], ["O", 0.3306, 0.317, 0.7201], ["O", 0.1703, 0.9577, 0.4189], ["O", 0.6487, 0.0295, 0.4458], ["O", 0.2936, 0.8151, 0.0431], ["O", 0.6822, 0.3816, 0.8317], ["O", 0.5728, 0.515, 0.6364], ["O", 0.87, 0.6881, 0.249], ["O", 0.0434, 0.0382, 0.7187], ["O", 0.4164, 0.824, 0.7709], ["O", 0.0032, 0.1597, 0.3557], ["O", 0.9314, 0.4456, 0.2366], ["Mg", 0.167, 0.1496, 0.0794], ["Mg", 0.4259, 0.4313, 0.6248], ["O", 0.5093, 0.9724, 0.0365], ["Mg", 0.8743, 0.0297, 0.7353], ["Mg", 0.0172, 0.3011, 0.2548], ["Mg", 0.2707, 0.324, 0.1798], ["O", 0.1067, 0.5612, 0.8252], ["O", 0.8797, 0.353, 0.9557], ["Mg", 0.7667, 0.4921, 0.941], ["Mg", 0.3438, 0.2144, 0.5619], ["O", 0.8843, 0.6854, 0.7582], ["O", 0.18, 0.1986, 0.5225], ["O", 0.8519, 0.9449, 0.3226], ["O", 0.2601, 0.1525, 0.2201], ["O", 0.1573, 0.374, 0.2983], ["O", 0.5212, 0.2554, 0.594], ["O", 0.386, 0.5948, 0.9066], ["La", 0.4595, 0.4704, 0.3265], ["La", 0.6705, 0.6574, 0.1493], ["O", 0.5606, 0.2056, 0.2552], ["O", 0.1923, 0.0771, 0.9323], ["Mg", 0.9528, 0.0646, 0.2247], ["O", 0.4418, 0.9426, 0.2691], ["La", 0.6553, 0.001, 0.2374], ["O", 0.788, 0.8919, 0.8095], ["La", 0.6669, 0.632, 0.4834], ["La", 0.8324, 0.1262, 0.4662], ["Mg", 0.8938, 0.5593, 0.3663], ["La", 0.2537, 0.7077, 0.8135], ["O", 0.3534, 0.3888, 0.4802], ["O", 0.3253, 0.5686, 0.674], ["O", 0.8325, 0.4962, 0.5211], ["O", 0.112, 0.4363, 0.5904], ["La", 0.3307, 0.6047, 0.0954], ["Mg", 0.794, 0.2545, 0.8527], ["O", 0.8866, 0.6219, 0.9918], ["Mg", 0.4604, 0.1917, 0.7436], ["Mg", 0.795, 0.7514, 0.9091], ["Mg", 0.8691, 0.1886, 0.0403]]}, "run_times": ["r²SCAN and HSE06 on the channel's crystal in our DFT code (4 atoms): 11 s on 16 vCPUs (Intel Xeon).", "melt, quench and vibrations of the glass with PET-MAD, 6 runs (110 atoms): 2,169 to 2,348 s each on 4 vCPUs (AMD EPYC).", "r²SCAN relaxation of the glass in our DFT code, 6 runs (110 atoms): 108 to 551 s each on 16 vCPUs (AMD EPYC).", "levels of the glass in our DFT code, once with HSE06 and twice with dielectric-dependent PBE0, 6 runs (110 atoms): 311 to 497 s each on 16 vCPUs (AMD EPYC).", "melt and quench of the insulator on the channel with PET-MAD, 10 runs (287 atoms): 1,175 to 1,809 s each on 16 vCPUs (AMD EPYC).", "r²SCAN relaxation of the stack in our DFT code, 10 runs (377 atoms): 331 to 1,487 s each on 16 vCPUs (AMD EPYC, Intel Xeon)."]}